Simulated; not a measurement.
{"formula": "La2NiIr3Sb4", "space_group": "P-4m2", "property": "orbital make-up of the electronic states", "method": {"name": "r²SCAN, with Löwdin's projections of the states", "program": "our DFT code", "known_error": "In our tests on 61 crystals, our DFT code and VASP agreed within 0.05 eV on a centre and 1 point on a share nine times in ten, but another choice of orbitals often changes a share by 10 to 60% of itself, and typically moves a centre by 0.1 eV, or by 0.3 for an early metal's d and 0.7 for a metal's p."}, "notes": ["Our DFT code projects the states on free atoms' orbitals, made orthogonal by Löwdin's method, and our own script averages over energy, so counts and shares are approximate.", "A shell's centre is the mean energy of the middle 80% of its filled states, over all its element's atoms, and its marks are the means around their 10% and 90% points. Its count includes its share of the bonds, so a formally empty shell has one too.", "Energies are from the Fermi level, and states are counted down to −12 eV, or −17 for La 5d, Sb 5s and Sb 5p. A shell may have gaps between its marks, so its centre is a mean and needn't be a level. Weight in a distant band can pull a mark far out, and the centre too.", "Densities of states are of both spins, and are converged to about 5%, except beside narrow peaks and in dips. Those at the Fermi level are averaged over about 0.1 eV, so beside a steep edge they take in its tail.", "The rest of the states lies in shells that aren't named, such as most elements' outer s, or in no orbital, as between the atoms. Most metals' empty p shells aren't projected on, so their neighbours' counts and shares take in part of that weight.", "The d shell of La is wide enough to take in part of the neighbours' states, so its weight in the filled states and at the Fermi level can be too high.", "The f shell of La is empty in the free atom, so its count is mixed in from other states, and its weight in the filled states and at the Fermi level depends much on the projection.", "These states are calculated without spin–orbit coupling, which would split Ir 5d and Sb 5p."], "values": {"filled_shells": {"La 5d": {"electrons_per_atom": 2.2, "centre_eV": -2.57, "lower_mark_eV": null, "upper_mark_eV": -0.3}, "La 4f": {"electrons_per_atom": 0.2, "centre_eV": -1.74, "lower_mark_eV": -5.0, "upper_mark_eV": -0.2}, "Ni 3d": {"electrons_per_atom": 9.0, "centre_eV": -1.59, "lower_mark_eV": -2.8, "upper_mark_eV": -0.6}, "Ir 5d": {"electrons_per_atom": 8.2, "centre_eV": -2.94, "lower_mark_eV": -5.2, "upper_mark_eV": -1.1}, "Sb 5s": {"electrons_per_atom": 1.5, "centre_eV": -10.36, "lower_mark_eV": -11.8, "upper_mark_eV": -5.7}, "Sb 5p": {"electrons_per_atom": 3.3, "centre_eV": -4.13, "lower_mark_eV": -6.4, "upper_mark_eV": -1.0}}, "states_at_the_fermi_level_per_eV_per_atom": 0.64, "mean_states_per_eV_per_atom_in_ranges_from_the_fermi_level": {"−1.5 to 0 eV": 0.8, "−0.3 to 0 eV": 0.66, "0 to 0.3 eV": 0.51, "0 to 1.5 eV": 0.37}, "shares_at_the_fermi_level_percent": {"Ir 5d": 28, "La 5d": 23, "Sb 5p": 19, "Ni 3d": 14, "La 4f": 4, "Sb 5s": 4, "the rest": 8}, "states_at_the_fermi_level_per_eV_per_atom_of_its_element": {"La 5d": 0.75, "La 4f": 0.13, "Ni 3d": 0.9, "Ir 5d": 0.59, "Sb 5s": 0.058, "Sb 5p": 0.31}}, "structure": {"cell": {"a": 4.593, "c": 10.29}, "sites": [["La", "2g", 0, 0.5, 0.2435], ["Ni", "1a", 0, 0, 0], ["Ir", "1b", 0.5, 0.5, 0], ["Ir", "2g", 0, 0.5, 0.6214], ["Sb", "1c", 0.5, 0.5, 0.5], ["Sb", "1d", 0, 0, 0.5], ["Sb", "2g", 0, 0.5, 0.8753]], "relaxed_in": "r²SCAN", "starting_structure": "a calculated one from the Alexandria database"}, "ground_state": {"method": "r²SCAN", "program": "our DFT code", "energy_above_hull_meV_per_atom": 26, "magnetic_order": "none"}, "notes_on_the_results": {"notes": ["Part of La 5d lies far down, among the s bands, which pull its lower mark down to −8.0 eV, so that isn't given as a value.", "Within 1.5 eV of the Fermi level the density of states, per eV and atom and averaged over about 0.1 eV, is highest (1.61) at the lower end of that range. Within 1.5 eV of the Fermi level it is lowest (0.27) at +1.00 eV."]}, "run_times": {"this_property": ["Our DFT code, r²SCAN single point with density of states (10 atoms, 256 k-points, 1,372-point k-mesh for the density of states): 53 s on 16 vCPUs (AMD EPYC)."]}}